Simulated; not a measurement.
{"material": "amorphous SiO₂/largely crystalline HfO₂ with an oxide layer of 75% Lu and 25% Ti", "family": "dipole layers between amorphous silica and largely crystalline hafnia", "design": {"dopant": "Lu", "codopant": "Ti", "share": 25}, "added_cations_1e14_per_cm2": {"Lu": 5.44, "Ti": 1.81}, "method": "Learned potentials made this structure. NEP89 quenched the two films, and PET-MAD relaxed them, and then, with every mass set to 25 u, melted the middle of the stack at 5000 K, held it at 3200 K for 4.5 ps, cooled it to 1400 K in 9 ps and then to 100 K, and relaxed it. r²SCAN at 500 eV (PAW, Γ point, dipole correction) then relaxed it for up to 12 steps, towards 0.12 eV/Å. Atoms tagged 0 stayed where the potentials put them, and those tagged 2 moved as one body. The undoped stacks' and crystalline oxides' values were calculated beforehand in the DFT code, with the same PAW files. A threshold shift is the vacuum step of a blank, which is the same stack with a layer of HfO₂, less this stack's.", "check_against_measurements": "This method missed its check: for six elements, differences between mean shifts were 0.32 V off, where 0.25 was allowed and predicting no change gives 0.44. That supports a large change's direction, and not its size. The other quantities are unchecked. No measured shift was compared for Lu. Measured with Ti alone, in other stacks: about +0.25 V for 1 nm of its oxide (Maeng et al., Applied Physics Letters 96, 082905, 2010).", "limits": "There is no silicon channel, gate metal or fixed charge, and the layer was put at the interface by hand. The potentials have no explicit long-range electrostatics. PET-MAD's energies favour large dipoles more than r²SCAN's do, so it probably exaggerates differences between layers. The slab's free faces can set its gap. The melt's height is fixed by an assumed volume for each oxide, which the added thickness mostly repeats.", "note": "This is one small glass. Its step scatters from glass to glass by 0.6 to 1.2 V, depending on the layer, so only the mean of many is a prediction. A state's shares are as the DFT code divides it among the atoms, and another division would give other shares.", "zero_of_the_shifts": "The blank only adds HfO₂ to HfO₂, which should shift nothing, yet its vacuum step lies 0.26 ± 0.05 V from that of the stack with no layer, for an unknown cause. So the zero of these shifts is unsure by about that much, and those from the blank were mostly more negative than the measured ones. This layer's mean shift is negative from the blank and positive from the stack with no layer, so the calculation doesn't show which way it moves a threshold.", "threshold_shift_of_all_cells_V": {"mean": -0.221, "standard_error": 0.071, "cells": 128, "mean_from_the_stack_with_no_layer": 0.044}, "r2SCAN": {"vacuum_step_hafnia_less_silica_eV": -1.101, "slab_gap_eV": 3.515, "highest_filled_state_shares": {"O": 0.94, "Si": 0.0, "Hf": 0.06, "Ti": 0.0, "Lu": 0.0}, "lowest_empty_state_shares": {"O": 0.19, "Si": 0.0, "Hf": 0.05, "Ti": 0.76, "Lu": 0.0}, "threshold_shift_V": 0.011, "largest_force_left_eV_per_angstrom": 0.118, "dopants": {"Lu": {"effective_coordination_number": 5.02, "oxygen_bond_angstrom": 2.212, "share_of_its_oxygens_on_Si": 0.43, "share_of_its_oxygens_on_Hf": 0.64}, "Ti": {"effective_coordination_number": 3.91, "oxygen_bond_angstrom": 1.839, "share_of_its_oxygens_on_Si": 0.0, "share_of_its_oxygens_on_Hf": 0.86}}, "Si_O_Si_bridges": 42, "oxygens_on_one_Si": 12, "O_O_bonds": 0}, "structure_from_the_learned_potentials": {"cell_angstrom": [10.5, 10.5, 29.0], "elements": "O O O Si O O Si Si O O O O O O Si O O Si Si O O O Si O O Si Si Si Si O O O Si Si O O O O O O O O O Si O Si O O O O O O Si Si Si O Si O Si O Si O O Si O Si Si O O O O O O O Hf Hf O O O Hf O O O Hf O Hf Hf O O O O Hf O Hf O O Hf O Hf O Hf O O Hf O Hf O O O O O O Hf O O O O Hf Hf Hf O O O O O Hf O Hf O O O Hf Hf Hf O O Hf O Hf O O O O O Ti O O Lu O Lu O O O O O Lu O Lu Lu O Lu Ti O O O", "tags": "010101000100110001111001111100000010100001110011001100111000000011110011212111122111122221111111211112222122122221112211222111121211211221221121111111111111111111111", "positions_angstrom": [[1.491, 1.993, 8.756], [4.713, 4.699, 11.542], [9.067, 2.102, 5.25], [4.964, 8.991, 11.493], [9.126, 8.83, 7.408], [2.335, 4.181, 10.282], [10.117, 4.784, 8.132], [3.852, 3.66, 6.419], [1.049, 8.034, 7.474], [5.259, 8.39, 10.013], [8.272, 7.332, 5.407], [5.706, 0.946, 7.977], [7.309, 2.236, 9.628], [0.203, 10.17, 8.935], [5.2, 6.271, 7.033], [8.322, 10.027, 5.212], [3.523, 3.583, 7.979], [0.586, 1.02, 9.716], [3.148, 4.553, 11.684], [6.461, 3.969, 15.036], [8.949, 9.202, 11.827], [2.605, 4.09, 5.506], [10.39, 8.672, 8.41], [1.453, 0.615, 11.004], [9.962, 6.309, 12.024], [8.364, 2.282, 10.863], [7.683, 10.022, 11.418], [6.086, 5.541, 14.851], [1.323, 4.971, 5.881], [8.034, 4.657, 5.604], [4.728, 7.453, 6.028], [4.507, 6.543, 8.481], [7.152, 0.854, 8.728], [3.943, 8.838, 6.323], [2.728, 7.685, 10.124], [4.949, 4.838, 6.329], [10.025, 4.994, 9.732], [9.481, 3.463, 7.428], [6.614, 1.457, 5.531], [8.233, 0.871, 7.509], [0.058, 4.29, 5.142], [7.409, 10.172, 9.805], [2.327, 5.957, 12.083], [3.98, 7.91, 9.129], [1.112, 4.947, 7.509], [1.286, 8.006, 5.862], [9.804, 1.893, 10.239], [3.551, 2.03, 10.396], [4.82, 10.1, 5.897], [6.773, 6.34, 7.294], [8.187, 3.541, 11.878], [10.088, 7.678, 9.659], [9.26, 3.594, 5.81], [5.319, 1.043, 6.386], [2.752, 2.947, 9.283], [4.155, 7.86, 12.327], [2.981, 0.908, 11.492], [9.29, 6.03, 7.492], [9.034, 8.709, 5.783], [0.013, 8.662, 5.134], [8.076, 6.075, 6.411], [2.578, 8.879, 5.473], [1.52, 6.485, 5.384], [8.101, 0.973, 5.886], [6.354, 9.457, 12.19], [2.644, 7.53, 11.758], [9.421, 6.407, 10.444], [1.535, 8.446, 12.396], [3.565, 8.89, 7.902], [4.25, 2.17, 5.99], [4.0, 10.212, 11.183], [7.916, 1.09, 11.936], [6.892, 5.411, 23.16], [4.623, 8.819, 18.45], [4.18, 5.648, 23.26], [2.268, 5.327, 18.798], [0.836, 1.05, 16.431], [6.511, 2.504, 17.7], [8.114, 7.591, 18.915], [4.297, 1.746, 23.299], [8.204, 0.297, 23.302], [7.485, 3.842, 20.081], [10.422, 7.483, 20.126], [2.819, 4.659, 15.669], [6.53, 1.274, 14.549], [6.962, 7.339, 22.474], [1.398, 3.604, 21.691], [5.258, 7.361, 23.693], [10.478, 3.529, 23.279], [7.707, 9.084, 16.108], [10.372, 2.506, 13.242], [8.508, 2.146, 13.955], [6.855, 6.08, 13.561], [9.486, 9.148, 19.506], [8.365, 1.337, 20.935], [0.496, 5.926, 18.052], [9.554, 9.119, 23.095], [0.038, 5.106, 21.146], [8.118, 7.164, 16.912], [4.462, 5.627, 14.844], [7.965, 2.128, 19.03], [8.021, 8.097, 23.866], [8.307, 6.221, 21.329], [9.17, 5.148, 22.854], [5.687, 1.995, 21.866], [10.041, 4.284, 16.742], [2.711, 2.155, 22.218], [4.89, 5.436, 21.445], [2.474, 6.934, 20.081], [2.326, 5.061, 22.697], [2.975, 0.038, 23.459], [8.479, 9.052, 21.385], [6.382, 3.917, 21.712], [9.618, 6.345, 15.75], [3.269, 9.539, 21.134], [2.318, 8.2, 17.432], [10.253, 6.808, 23.34], [4.17, 8.975, 22.929], [2.693, 8.912, 19.272], [0.772, 7.462, 16.359], [4.627, 3.696, 23.774], [5.488, 0.056, 23.42], [8.015, 3.336, 22.758], [2.476, 3.697, 12.914], [0.913, 4.275, 14.95], [9.231, 5.935, 19.581], [2.152, 3.643, 19.818], [9.382, 1.84, 22.636], [3.65, 2.793, 15.576], [0.202, 0.391, 23.247], [3.632, 5.506, 17.407], [5.617, 2.417, 15.954], [6.824, 0.156, 21.794], [9.747, 10.319, 16.333], [0.953, 10.081, 19.665], [2.873, 7.389, 23.155], [1.684, 0.259, 21.726], [9.002, 0.355, 18.262], [1.29, 6.866, 21.948], [5.795, 8.81, 21.526], [0.429, 1.858, 21.081], [8.506, 5.303, 17.777], [0.832, 8.835, 22.062], [8.964, 3.086, 15.601], [6.315, 9.971, 15.277], [2.238, 6.63, 15.341], [5.067, 8.831, 14.982], [0.475, 4.516, 12.851], [6.372, 6.504, 16.188], [4.135, 7.441, 16.31], [7.833, 6.356, 10.449], [1.618, 3.77, 17.281], [9.936, 8.575, 17.52], [0.221, 8.906, 15.105], [9.774, 2.985, 18.383], [6.723, 5.194, 11.72], [2.917, 1.071, 13.074], [10.177, 8.244, 13.105], [1.241, 1.896, 18.478], [3.282, 0.586, 18.788], [1.692, 1.975, 14.423], [5.02, 0.088, 18.478], [5.402, 0.364, 16.658], [9.037, 0.398, 14.574], [6.363, 0.49, 19.648]]}, "structure_after_r2SCAN": {"cell_angstrom": [10.5, 10.5, 29.0], "elements": "O O O Si O O Si Si O O O O O O Si O O Si Si O O O Si O O Si Si Si Si O O O Si Si O O O O O O O O O Si O Si O O O O O O Si Si Si O Si O Si O Si O O Si O Si Si O O O O O O O Hf Hf O O O Hf O O O Hf O Hf Hf O O O O Hf O Hf O O Hf O Hf O Hf O O Hf O Hf O O O O O O Hf O O O O Hf Hf Hf O O O O O Hf O Hf O O O Hf Hf Hf O O Hf O Hf O O O O O Ti O O Lu O Lu O O O O O Lu O Lu Lu O Lu Ti O O O", "tags": "010101000100110001111001111100000010100001110011001100111000000011110011212111122111122221111111211112222122122221112211222111121211211221221121111111111111111111111", "positions_angstrom": [[1.491, 1.993, 8.756], [4.702, 4.792, 11.316], [9.067, 2.102, 5.25], [4.927, 9.05, 11.483], [9.126, 8.83, 7.408], [2.228, 4.16, 10.29], [10.117, 4.784, 8.132], [3.852, 3.66, 6.419], [1.049, 8.034, 7.474], [5.265, 8.318, 10.068], [8.272, 7.332, 5.407], [5.706, 0.946, 7.977], [7.318, 2.263, 9.569], [0.205, 10.164, 8.952], [5.2, 6.271, 7.033], [8.322, 10.027, 5.212], [3.523, 3.583, 7.979], [0.608, 1.015, 9.708], [3.166, 4.65, 11.593], [6.507, 4.306, 14.532], [8.84, 9.122, 11.812], [2.605, 4.09, 5.506], [10.39, 8.672, 8.41], [1.498, 0.675, 10.995], [9.819, 6.272, 11.921], [8.396, 2.288, 10.769], [7.659, 10.044, 11.384], [6.082, 5.878, 14.431], [1.323, 4.971, 5.881], [8.034, 4.657, 5.604], [4.728, 7.453, 6.028], [4.507, 6.543, 8.481], [7.152, 0.854, 8.728], [3.943, 8.838, 6.323], [2.702, 7.752, 10.08], [4.949, 4.838, 6.329], [10.051, 4.982, 9.733], [9.481, 3.463, 7.428], [6.614, 1.457, 5.531], [8.233, 0.871, 7.509], [0.058, 4.29, 5.142], [7.402, 10.158, 9.77], [2.318, 6.025, 11.965], [3.99, 7.917, 9.132], [1.112, 4.947, 7.509], [1.286, 8.006, 5.862], [9.845, 1.938, 10.175], [3.598, 2.106, 10.347], [4.82, 10.1, 5.897], [6.773, 6.34, 7.294], [8.228, 3.584, 11.754], [10.111, 7.679, 9.644], [9.26, 3.594, 5.81], [5.319, 1.043, 6.386], [2.731, 2.963, 9.261], [4.007, 8.04, 12.354], [3.051, 0.959, 11.412], [9.29, 6.03, 7.492], [9.034, 8.709, 5.783], [0.013, 8.662, 5.134], [8.076, 6.075, 6.411], [2.578, 8.879, 5.473], [1.52, 6.485, 5.384], [8.101, 0.973, 5.886], [6.292, 9.606, 12.158], [2.545, 7.626, 11.708], [9.379, 6.422, 10.345], [1.338, 8.43, 12.285], [3.565, 8.89, 7.902], [4.25, 2.17, 5.99], [4.022, 10.264, 10.987], [7.977, 1.11, 11.831], [6.962, 5.847, 22.725], [4.717, 9.236, 18.084], [4.249, 6.084, 22.825], [2.315, 5.736, 18.31], [0.824, 1.426, 16.139], [6.548, 2.972, 17.303], [8.205, 7.971, 18.509], [4.366, 2.182, 22.864], [8.273, 0.733, 22.867], [7.564, 4.302, 19.648], [10.503, 7.864, 19.723], [2.732, 5.012, 15.144], [6.389, 1.74, 14.124], [7.031, 7.775, 22.038], [1.467, 4.04, 21.256], [5.328, 7.797, 23.258], [10.547, 3.964, 22.844], [7.681, 9.444, 15.96], [10.38, 2.555, 13.126], [8.399, 2.466, 13.747], [6.826, 6.472, 13.144], [9.583, 9.541, 19.123], [8.431, 1.797, 20.519], [0.543, 6.369, 17.554], [9.624, 9.555, 22.66], [0.091, 5.515, 20.714], [8.091, 7.535, 16.508], [4.459, 5.932, 14.391], [8.001, 2.56, 18.618], [8.09, 8.533, 23.431], [8.376, 6.657, 20.894], [9.24, 5.584, 22.419], [5.757, 2.431, 21.431], [10.083, 4.632, 16.346], [2.78, 2.591, 21.783], [4.96, 5.871, 21.01], [2.535, 7.337, 19.606], [2.395, 5.497, 22.262], [3.044, 0.473, 23.024], [8.549, 9.488, 20.95], [6.451, 4.353, 21.277], [9.576, 6.994, 15.197], [3.331, 9.952, 20.706], [2.438, 8.655, 16.972], [10.323, 7.244, 22.904], [4.239, 9.411, 22.494], [2.797, 9.316, 18.847], [0.834, 7.929, 16.007], [4.697, 4.132, 23.339], [5.557, 0.492, 22.985], [8.084, 3.771, 22.323], [2.564, 3.832, 12.882], [0.771, 4.699, 14.524], [9.28, 6.326, 19.155], [2.208, 4.076, 19.37], [9.451, 2.276, 22.201], [3.616, 3.144, 15.312], [0.272, 0.827, 22.812], [3.648, 5.878, 16.912], [5.571, 2.834, 15.602], [6.893, 0.591, 21.359], [9.722, 10.7, 16.031], [1.051, 10.51, 19.234], [2.943, 7.825, 22.72], [1.753, 0.695, 21.291], [9.06, 0.782, 17.936], [1.359, 7.302, 21.513], [5.864, 9.246, 21.091], [0.509, 2.286, 20.621], [8.588, 5.697, 17.309], [0.901, 9.271, 21.627], [8.931, 3.357, 15.37], [6.47, 10.422, 14.92], [2.224, 7.014, 14.929], [5.227, 9.256, 14.664], [0.446, 4.475, 12.39], [6.363, 6.816, 15.77], [4.163, 7.79, 15.81], [7.811, 6.339, 10.157], [1.614, 4.179, 16.832], [10.039, 9.008, 17.187], [0.274, 9.418, 14.779], [9.84, 3.416, 18.028], [6.722, 5.252, 11.496], [3.062, 1.136, 12.988], [10.015, 8.129, 13.138], [1.256, 2.281, 18.151], [3.367, 1.002, 18.384], [1.776, 2.127, 14.239], [5.096, 0.5, 18.079], [5.499, 0.817, 16.283], [8.59, 0.651, 14.458], [6.444, 0.945, 19.237]]}, "run_times": ["melt and quench of 2 cells with the learned potential PET-MAD, 64 runs (165 atoms): 2,186 to 5,502 s each on 4 vCPUs (AMD EPYC, Intel Xeon).", "r²SCAN relaxation, 128 runs (165 atoms): 105 to 862 s each on 16 vCPUs (AMD EPYC, Intel Xeon).", "HSE06 single point, 4 runs (165 atoms): 472 to 562 s each on 16 vCPUs (AMD EPYC)."]}